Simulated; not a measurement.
{"formula": "Nb10Ga6N", "space_group": "P-31m", "property": "relaxed structure and formation energy", "method": {"name": "r²SCAN", "program": "dft", "known_error": "On alloys and other crystals with few anions or none in our tests, it missed measured formation enthalpies by 0.05 eV per atom and volumes by 1.5% on average. Its competing phases and elements may have used any of our builds. Put on one zero, their energies agreed within 0.13 meV per atom in nine of ten, but about one magnetic run in fifty ended in another state."}, "notes": ["A learned potential took the relaxation's first steps, and DFT finished it. No distortion of lower symmetry was looked for, except any that an order of spins or orbitals brings, so the crystal may be unstable against one.", "The hull is built from a list of measured and predicted phases of these elements, in the same method. Most of those were relaxed by a learned potential and then loosely by DFT, which in a few left the potential's cell as it was.", "In our tests the cohesive energies of 22 transition metals missed by 0.4 eV per atom on average, and a compound carries its elements' errors in proportion.", "The states at the Fermi level are averaged over about 0.1 eV.", "A label such as Nb1 counts that element's sites, in the structure's order.", "The formation energy is relative to bcc Nb, α-Ga and N₂ molecules.", "Our list of phases has no other structure of this formula, so none was compared."], "structure": {"cell": {"a": 7.733, "c": 5.253}, "sites": [["Nb", "2c", "1/3", "2/3", 0], ["Nb", "2d", "1/3", "2/3", 0.5], ["Nb", "6k", 0.2339, 0, 0.2455], ["Ga", "6k", 0.402, 0, 0.7442], ["N", "1a", 0, 0, 0]], "relaxed_in": "r²SCAN", "before_relaxation": {"source": "a guess, made by putting other elements into another crystal's structure, and relaxing or resizing it with learned potentials", "space_group": "P-31m", "cell": {"a": 7.714, "c": 5.257}, "sites": [["Nb", "2c", "1/3", "2/3", 0], ["Nb", "2d", "1/3", "2/3", 0.5], ["Nb", "6k", 0.2371, 0, 0.2449], ["Ga", "6k", 0.3999, 0, 0.7438], ["N", "1a", 0, 0, 0]]}}, "values": {"formation_energy_eV_per_atom": -0.571, "energy_above_hull_meV_per_atom": 0, "cohesive_energy_eV_per_atom": 5.64, "band_gap_eV": 0.0, "states_at_fermi_level_per_eV_per_atom": 0.37, "unenhanced_sommerfeld_coefficient_mJ_per_K2_per_mol_of_atoms": 0.88, "density_g_per_cm3": 8.31, "volume_Å3_per_atom": 16.0, "magnetic_order": "none", "dimensions_of_bonding": 3, "is_polar": false, "nearest_neighbours_Å": {"Nb–N": 2.22, "Nb–Nb": 2.63, "Nb–Ga": 2.68}, "neighbours": {"Nb1": "8 Nb (2 at 2.63 and 6 at 3.30 Å) and 6 Ga at 2.71 Å", "Nb2": "8 Nb (2 at 2.63 and 6 at 3.32 Å) and 6 Ga at 2.68 Å", "Nb3": "1 N at 2.22 Å, 5 Ga at 2.70 to 2.94 Å and 10 Nb at 3.13 to 3.32 Å", "Ga": "9 Nb at 2.68 to 2.94 Å and 2 Ga at 2.98 and 3.09 Å", "N": "6 Nb at 2.22 Å [NNb₆ octahedron]"}, "lowest_mixture_of_other_formulas": [{"formula": "Nb3Ga2", "space_group": "P4/mbm", "share_of_atoms": 0.882, "formation_energy_eV_per_atom": -0.449, "structure_is_from": "the Materials Project"}, {"formula": "NbN", "space_group": "P-62m", "share_of_atoms": 0.118, "formation_energy_eV_per_atom": -1.338, "structure_is_by_analogy": true}], "energy_above_that_mixture_meV_per_atom": -17}, "notes_on_the_results": {"notes": ["The relaxed crystal is itself among the listed phases, one built by analogy with a form of V₁₀Ga₆N.", "No lower state came from starting with parallel or opposed spins."]}, "run_times": {"relaxation_and_ground_state": ["The learned potential PET-MAD, first guess at the structure, which DFT may not use (17 atoms): 9 s on 4 vCPUs (Intel Xeon).", "r²SCAN single point, 4 runs (17 atoms): from 15 s (175 k-points, light settings) to 18 s (45 k-points, spin-polarised) on 4 vCPUs (AMD EPYC), summing to 65 s.", "r²SCAN single point, 9 runs: from 8 s (17 atoms, 175 k-points, spin-polarised, light settings) to 42 s (34 atoms, 96 k-points, spin-polarised, light settings) on 16 vCPUs (AMD EPYC), summing to 2.6 min.", "r²SCAN relaxation, 2 runs (17 atoms, 5 steps): 13 s (175 k-points) and 21 s (490 k-points) on 16 vCPUs (AMD EPYC).", "r²SCAN single point with band energies (17 atoms, 200 k-points, bands at 120 k-points): 20 s on 16 vCPUs (AMD EPYC).", "Together these used 60 vCPU-minutes."]}}